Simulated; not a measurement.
{"formula": "InTe", "space_group": "Fm-3m", "property": "the optical frequencies, with the atoms that move in each", "method": {"name": "lattice dynamics at Γ, starting from the crystal as relaxed in revPBE+D3", "program": "our DFT code", "run_in": "revPBE+D3", "as_run": ["Our DFT code calculated the vibrations at Γ by perturbation theory in revPBE+D3, for the relaxed crystal."], "in_general": "The harmonic frequencies at the zone centre of the primitive cell are calculated in the ground state's own method and magnetic order, for a metal or an insulator. They leave out the longitudinal shift, anharmonicity and the rest of the zone, so they can't show that a crystal is stable. Against 15 or more crystals' measurements, r²SCAN's and HSE06's highest frequency was typically 2 or 3% off, more if soft. Our DFT code gives the force constants, or VASP the forces on displaced atoms, from which our own scripts take them. The scripts impose the crystal's symmetry and the acoustic sum rule, and find the modes."}, "notes": ["Our DFT code calculated the vibrations at Γ by perturbation theory in revPBE+D3, for the relaxed crystal."], "values": {"lowest_optical_vibration_at_Γ_in_cm⁻¹": 97, "highest_vibration_at_Γ_without_the_longitudinal_shift_in_cm⁻¹": 97}, "structure": {"cell": {"a": 6.154}, "sites": [["In", "4a", 0, 0, 0], ["Te", "4b", 0.5, 0.5, 0.5]], "relaxed_in": "revPBE+D3", "starting_structure": "a measured one from the Crystallography Open Database"}, "notes_on_the_results": {"notes": ["Optical vibrations at Γ in cm⁻¹: 97 (×3). Its kinetic energy is 53% In and 47% Te.", "Each element's frequency in cm⁻¹, if one of its atoms moved in every primitive cell, all in step, with the other atoms held, as a root mean square over sites and directions: In 71 and Te 67. The root mean square of all the frequencies at Γ, with the three acoustic ones as zero, is 69 cm⁻¹."]}, "run_times": {"this_calculation": ["Our DFT code, revPBE+D3 DFPT Γ-point phonons with their ground state (2 atoms, 15×15×15 k-mesh): 25 s on 4 vCPUs (AMD EPYC)."]}}